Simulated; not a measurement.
{"formula": "KMgF3", "space_group": "Pm-3m", "property": "the electronic and static permittivities, Born charges and optical vibrations at Γ", "method": {"name": "the dielectric response, starting from the crystal as relaxed in PBE0", "program": "our DFT code", "run_in": "PBE0", "as_run": ["Our DFT code calculated the response to a field and the vibrations at Γ by perturbation theory in PBE0, for the relaxed crystal."], "by_quantity": ["birefringence: PBE0, of the electrons alone, at long wavelengths; in size", "refractive index: PBE0, of the electrons alone, at long wavelengths"], "in_general": "Perturbation theory gives the electronic permittivity and, except in most magnets, the Born charges. Where it can't take the ground state's functional, another stands in. Harmonic vibrations give the ions' part. Against measurements, r²SCAN's electronic permittivity was typically 5% off (HSE06's 2%), at worst 31% high or 66% low, and the top frequency 3%. Across 120 crystals, r²SCAN's static permittivity was typically 4% off below 20, and 21% above. Our DFT code gives the electrons' response and force constants. A repeat uses VASP. Our own scripts take slopes where runs give only forces or Berry phases, impose symmetry and sum rules, find the modes, and apply Gonze and Lee's formulas."}, "notes": ["Our DFT code calculated the response to a field and the vibrations at Γ by perturbation theory in PBE0, for the relaxed crystal."], "values": {"electronic_permittivity": 1.98, "static_permittivity": 6.6, "refractive_index": 1.407, "birefringence": 0, "lowest_optical_vibration_at_Γ_in_cm⁻¹": 148, "highest_vibration_at_Γ_without_the_longitudinal_shift_in_cm⁻¹": 445, "highest_vibration_at_Γ_with_the_longitudinal_shift_in_cm⁻¹": 546}, "structure": {"cell": {"a": 4.004}, "sites": [["K", "1a", 0, 0, 0], ["Mg", "1b", 0.5, 0.5, 0.5], ["F", "3c", 0, 0.5, 0.5]], "relaxed_in": "PBE0", "starting_structure": "a measured one from the Crystallography Open Database"}, "notes_on_the_results": {"notes": ["Electronic permittivity ε∞, with the ions held: 1.98. Well below the gap and above the vibrations, the mean gives a refractive index of 1.407.", "Born charges in e, as means over directions: K +1.18, Mg +2.03, F −1.07 (principal values −1.28, −0.96 and −0.96).", "Static permittivity, with the ions free and the cell held: 6.65. Of the 4.67 that the ions add to the mean, 2.71 comes from the vibration at 148 cm⁻¹ (kinetic energy 67% K and 28% F), 1.33 from that at 294 cm⁻¹ (53% F and 47% Mg) and 0.62 from that at 445 cm⁻¹ (72% F and 28% Mg). The polar vibrations' mean frequency, weighted by what each adds and taken over inverse squares, is 181 cm⁻¹.", "Optical vibrations at Γ, without the longitudinal shift, in cm⁻¹: 148* (×3), 191 (×3), 294* (×3), 445* (×3). Those marked * are infrared-active. The lowest one's kinetic energy is 67% K and 28% F, and the highest one's 72% F and 28% Mg. With the field that a long polar wave brings, the highest frequency in any direction is 546 cm⁻¹, and that vibration's kinetic energy is 50% F and 48% Mg."]}, "run_times": {"this_calculation": ["Our DFT code, PBE0 DFPT Γ-point phonons with their ground state (5 atoms, 128 k-points): 41 s on 16 vCPUs (AMD EPYC).", "Our DFT code, PBE0 single point (5 atoms, 54 k-points): 3 s on 16 vCPUs (AMD EPYC).", "Our DFT code, PBE0 DFPT permittivity and Born charges with their ground state (5 atoms, 54 k-points): 5 s on 16 vCPUs (AMD EPYC).", "Together these used 13 vCPU-minutes."]}}